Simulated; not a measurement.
{"formula": "CuZn2F6", "space_group": "P4_2/mnm", "property": "infrared spectrum", "method": {"name": "r²SCAN, from the harmonic vibrations at Γ and the Born charges, with those charges from Berry phases, and with the electronic permittivity in HSE06", "program": "dft", "known_error": "In our tests of r²SCAN on 200 measured infrared and Raman lines of 41 crystals, half of the frequencies were within 1.6% and nine in ten within 7%, soft ones worst, but no intensity was compared with a measurement; none of those tests was on a magnet."}, "notes": ["In our tests HSE06's electronic permittivity was 5% below the measured one in MnO, and 7 to 25% below PBEsol+U's in four oxides.", "By symmetry, the optical modes are 4A1g + 2B1g + 4B2g + 6Eg, seen in Raman spectra alone; 4A2u + 8Eu, seen in infrared spectra alone; and A1u + 2A2g + 5B1u + B2u, seen in neither.", "Only a few kinds of bond are examined in naming a mode's motion, so it may also stretch others.", "The magnetic order has less symmetry than the atoms, and the modes are averaged over its domains, so any splitting that it causes is left out.", "The lines are at their harmonic, transverse frequencies. Stability away from Γ wasn't calculated. Intensities are areas, averaged over directions and for a mole of the formula as it's written. A relative one has the largest as 100, and is null where symmetry forbids the line. Brackets give the direction of the field that is absorbed. Only the main shares of the kinetic energy are given.", "The remaining notes are on the crystal's structure and ground state.", "r²SCAN can choose the wrong magnetic order, or give one to a crystal that really has none."], "caution": "The crystal's structure or ground state is in some doubt; see the notes after the results.", "structure": {"cell": {"a": 4.616, "c": 9.605}, "sites": [["Cu", "2a", 0, 0, 0], ["Zn", "4e", 0, 0, 0.3324], ["F", "4f", 0.2939, 0.2939, 0], ["F", "8j", 0.3005, 0.3005, 0.3315]], "relaxed_in": "r²SCAN", "starting_structure": "a calculated one from the Alexandria database"}, "values": {"infrared_active_lines": 12, "strongest_line_cm-1": 420, "its_intensity_km_per_mol": 857, "total_intensity_km_per_mol": 2049, "highest_polar_longitudinal_frequency_cm-1": 543, "lines": [{"frequency_cm-1": 58, "symmetry": "Eg", "relative_intensity": null, "raman_active": true, "kinetic_energy": "Zn 64%, F 36%"}, {"frequency_cm-1": 62, "symmetry": "B1g", "relative_intensity": null, "raman_active": true, "kinetic_energy": "F 100%"}, {"frequency_cm-1": 94, "symmetry": "Eu (⊥ c)", "relative_intensity": 0, "raman_active": false, "kinetic_energy": "Cu 52%, Zn 28%, F 19%"}, {"frequency_cm-1": 121, "symmetry": "Eg", "relative_intensity": null, "raman_active": true, "kinetic_energy": "F 63%, Zn 37%"}, {"frequency_cm-1": 129, "symmetry": "A1u", "relative_intensity": null, "raman_active": false, "kinetic_energy": "F 100%"}, {"frequency_cm-1": 134, "symmetry": "B1u", "relative_intensity": null, "raman_active": false, "kinetic_energy": "Zn 62%, Cu 26%"}, {"frequency_cm-1": 145, "symmetry": "A2g", "relative_intensity": null, "raman_active": false, "kinetic_energy": "F 100%"}, {"frequency_cm-1": 152, "symmetry": "Eu (⊥ c)", "relative_intensity": 27, "raman_active": false, "kinetic_energy": "F 62%, Zn 33%"}, {"frequency_cm-1": 175, "symmetry": "Eg", "relative_intensity": null, "raman_active": true, "kinetic_energy": "F 98%"}, {"frequency_cm-1": 186, "symmetry": "B2g", "relative_intensity": null, "raman_active": true, "kinetic_energy": "Zn 74%, F 26%"}, {"frequency_cm-1": 194, "symmetry": "Eu (⊥ c)", "relative_intensity": 21, "raman_active": false, "kinetic_energy": "F 51%, Cu 46%"}, {"frequency_cm-1": 195, "symmetry": "B1u", "relative_intensity": null, "raman_active": false, "kinetic_energy": "Cu 48%, F 30%, Zn 22%"}, {"frequency_cm-1": 205, "symmetry": "Eu (⊥ c)", "relative_intensity": 2, "raman_active": false, "kinetic_energy": "F 66%, Zn 17%, Cu 17%"}, {"frequency_cm-1": 211, "symmetry": "Eg", "relative_intensity": null, "raman_active": true, "kinetic_energy": "Zn 74%, F 26%"}, {"frequency_cm-1": 215, "symmetry": "A1g", "relative_intensity": null, "raman_active": true, "kinetic_energy": "Zn 96%"}, {"frequency_cm-1": 222, "symmetry": "B1g", "relative_intensity": null, "raman_active": true, "kinetic_energy": "F 100%"}, {"frequency_cm-1": 224, "symmetry": "B2u", "relative_intensity": null, "raman_active": false, "kinetic_energy": "F 100%"}, {"frequency_cm-1": 229, "symmetry": "A2u (∥ c)", "relative_intensity": 10, "raman_active": false, "kinetic_energy": "Zn 50%, Cu 42%"}, {"frequency_cm-1": 252, "symmetry": "Eu (⊥ c)", "relative_intensity": 0, "raman_active": false, "kinetic_energy": "Zn 57%, Cu 27%, F 16%"}, {"frequency_cm-1": 256, "symmetry": "A2g", "relative_intensity": null, "raman_active": false, "kinetic_energy": "F 100%"}, {"frequency_cm-1": 279, "symmetry": "Eg", "relative_intensity": null, "raman_active": true, "kinetic_energy": "F 97%", "motion": "stretches Zn–F"}, {"frequency_cm-1": 293, "symmetry": "A2u (∥ c)", "relative_intensity": 65, "raman_active": false, "kinetic_energy": "F 56%, Cu 36%", "motion": "stretches Zn–F and Cu–F"}, {"frequency_cm-1": 308, "symmetry": "Eu (⊥ c)", "relative_intensity": 0, "raman_active": false, "kinetic_energy": "F 94%", "motion": "stretches Cu–F and Zn–F"}, {"frequency_cm-1": 341, "symmetry": "A2u (∥ c)", "relative_intensity": 2, "raman_active": false, "kinetic_energy": "F 99%", "motion": "stretches Zn–F"}, {"frequency_cm-1": 343, "symmetry": "B1u", "relative_intensity": null, "raman_active": false, "kinetic_energy": "F 88%", "motion": "stretches Zn–F"}, {"frequency_cm-1": 353, "symmetry": "A1g", "relative_intensity": null, "raman_active": true, "kinetic_energy": "F 97%", "motion": "stretches Zn–F"}, {"frequency_cm-1": 370, "symmetry": "A1g", "relative_intensity": null, "raman_active": true, "kinetic_energy": "F 100%", "motion": "stretches Cu–F and Zn–F"}, {"frequency_cm-1": 370, "symmetry": "B1u", "relative_intensity": null, "raman_active": false, "kinetic_energy": "F 89%", "motion": "stretches Zn–F"}, {"frequency_cm-1": 386, "symmetry": "B2g", "relative_intensity": null, "raman_active": true, "kinetic_energy": "F 92%", "motion": "stretches Cu–F"}, {"frequency_cm-1": 401, "symmetry": "Eg", "relative_intensity": null, "raman_active": true, "kinetic_energy": "F 80%, Zn 20%", "motion": "stretches Zn–F"}, {"frequency_cm-1": 407, "symmetry": "Eu (⊥ c)", "relative_intensity": 11, "raman_active": false, "kinetic_energy": "F 73%, Cu 25%", "motion": "stretches Cu–F"}, {"frequency_cm-1": 420, "symmetry": "Eu (⊥ c)", "relative_intensity": 100, "raman_active": false, "kinetic_energy": "F 82%, Zn 15%", "motion": "stretches Zn–F"}, {"frequency_cm-1": 448, "symmetry": "B1u", "relative_intensity": null, "raman_active": false, "kinetic_energy": "F 81%, Cu 16%", "motion": "stretches Cu–F and Zn–F"}, {"frequency_cm-1": 450, "symmetry": "B2g", "relative_intensity": null, "raman_active": true, "kinetic_energy": "F 83%, Zn 17%", "motion": "stretches Zn–F"}, {"frequency_cm-1": 491, "symmetry": "A1g", "relative_intensity": null, "raman_active": true, "kinetic_energy": "F 100%", "motion": "stretches Zn–F and Cu–F"}, {"frequency_cm-1": 508, "symmetry": "A2u (∥ c)", "relative_intensity": 0, "raman_active": false, "kinetic_energy": "F 99%", "motion": "stretches Zn–F"}, {"frequency_cm-1": 532, "symmetry": "B2g", "relative_intensity": null, "raman_active": true, "kinetic_energy": "F 100%", "motion": "stretches Zn–F"}]}, "ground_state": {"method": "r²SCAN", "program": "dft", "energy_above_hull_meV_per_atom": 20, "magnetic_order": "antiferromagnetic"}, "notes_on_the_results": {"notes": ["The Born charges, as means over directions and each element's atoms, are 2.19 for Cu, 2.33 for Zn and −1.14 for F. A line's dipole needn't follow from the mean Born charges, since their principal values run from −1.74 to −0.64 for F.", "The remaining notes are on the crystal's structure and ground state.", "Without a U, the gap in r²SCAN of a compound with moments on an open d shell can be several times too narrow."]}, "run_times": {"this_property": ["r²SCAN finite-difference Γ-point phonons with their ground state (36 atoms, 60 k-points, spin-polarised): 7.2 min on 16 vCPUs (AMD EPYC).", "r²SCAN single point with Berry-phase polarisation, 31 runs (36 atoms, 128 k-points, spin-polarised): 22 s to 2.9 min each on 16 vCPUs, summing to 52 min.", "HSE06 single point (36 atoms, 24 k-points, spin-polarised): 5.1 min on 16 vCPUs (Intel Xeon).", "HSE06 DFPT permittivity and Born charges with their ground state (36 atoms, 24 k-points, further k-points of its own for the field's response, spin-polarised): 5.4 min on 32 vCPUs (AMD EPYC).", "Together these used 20 vCPU-hours."]}}